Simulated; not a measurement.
{"formula": "BaPt2S3", "space_group": "P4_12_12", "property": "point defect", "of": {"defect": "interstitial S"}, "method": {"name": "HSE06 supercell at one k-point, with the atoms held where r²SCAN left them after a search in PBEsol, and corrected for its size", "program": "VASP 6.6.1, with our DFT code for the band gap and the permittivities, and pydefect 0.10.1 for the correction"}, "notes": ["Charges from +2 to −2 were calculated, in a supercell of 48 atoms whose images lie 9.6 Å apart. There, at one mean-value k-point, away from Γ, VASP relaxed 18 defect structures with PBEsol, and then, with r²SCAN, the best at each charge that the defect held. A relaxation stops, often at its first step in the second functional, once it is predicted to gain under 4 meV more in the first or 8 meV in the second, and that gain is counted. One that runs out of steps may have up to 50 meV left. The size correction (after Kumagai and Oba) uses a static permittivity of 13.5 to 17.0 by axis.", "Each charge's spin was chosen at a k-point that splits degenerate levels, and in PBEsol unless another came close there, so a higher one may be the true one. Only its likeliest places were calculated, so a lower one may have been missed. Only the nearest neighbours are listed, so longer bonds may be left out.", "The remaining notes are on the crystal's structure and ground state.", "The gap in r²SCAN is typically 20 to 30% too narrow, by our tests."], "caution": "Some of these results are doubtful; see the notes after them.", "structure": {"cell": {"a": 6.815, "c": 12.387}, "sites": [["Ba", "4a", 0.1768, 0.1768, 0], ["Pt", "8b", 0.0062, 0.25, 0.3749], ["S", "4a", 0.7444, 0.7444, 0], ["S", "8b", 0.165, 0.256, 0.7461]], "relaxed_in": "r²SCAN", "starting_structure": "a measured one from the Crystallography Open Database"}, "values": {"host_band_gap_eV": 2.07, "stable_charges": [1, 0], "transition_levels": [{"charges": "+1/0", "above_valence_band_eV": 0.06, "below_conduction_band_eV": 2.02}]}, "ground_state": {"method": "r²SCAN", "program": "our DFT code", "energy_above_hull_meV_per_atom": 0, "magnetic_order": "none"}, "notes_on_the_results": {"notes": ["VASP then ran HSE06 on six of the defect's structures and on the perfect cell, with the atoms held. Those are the states that were stable in r²SCAN or might become so, and the hybrid hasn't tested any other charge. The valence-band top is the perfect cell's highest level, moved by r²SCAN's step from its k-point to the true top, and the gap of 2.1 eV is HSE06's by our DFT code. These values leave out spin–orbit coupling, which narrows the ground state's gap by 0.02 eV.", "As the Fermi level rises through the gap, the defect's charge goes from +1 to 0. (+1/0) lies 0.06 eV above the valence-band top and 2.02 eV below the conduction-band bottom. No negative state was found to be stable in the gap (though the crossing (0/−2) lies only 0.11 eV inside the conduction band).", "Counting from the valence-band top, the study from r²SCAN's energies, in the same gap, has (+1/0) at 0.35 eV. Not all of that study's levels are settled.", "At a charge of 0, it has 1 S at 2.08 Å. At a charge of +1, with one unpaired electron and 56% of the atoms' spin on two S and two Pt, it has 1 S at 2.08 Å.", "At a charge of +2 at least one starting structure didn't settle, or rearranged the whole cell, and is left out. This method has missed carriers that trap themselves on low-spin Co in its oxides, so it may miss one on Pt here, and a level near a band edge may in truth be deeper. Not every starting structure settled in the search for a distortion that traps a hole at a charge of −2, so a lower state at a charge of −1 may have been missed.", "The level (+1/0) lies so near the valence-band top that the charge +1 may not be stable.", "Another form of this crystal is 4 meV per atom lower, so this one may be unstable to a distortion that this supercell can't hold."], "on_the_method": {"known_error": "This sort of defect wasn't checked systematically, but donors' levels deeper than 0.1 eV were 0.3 eV from measured ones on average, and anion vacancies' 0.5 eV."}}, "run_times": {"this_property": ["Our DFT code, r²SCAN single point (24 atoms, 16 k-points): 16 s on 4 vCPUs (AMD EPYC).", "Our DFT code, HSE06 single point with band energies (24 atoms, 32 k-points, bands at 3 k-points): 3.0 min on 32 vCPUs (AMD EPYC).", "Our DFT code, r²SCAN single point with band energies (24 atoms, 75 k-points, bands at 4 k-points): 16 s on 16 vCPUs (AMD EPYC).", "Our DFT code, r²SCAN DFPT Γ-point phonons, permittivity and Born charges with their ground state (24 atoms, 36 k-points, further k-points of its own for the field's response): 3.7 min on 16 vCPUs (AMD EPYC).", "pydefect, finite-size charge corrections, 32 runs: 2 to 5 s each on 4 vCPUs, summing to 1.7 min.", "Its runs, timed or not, include those on the perfect crystal, and the semilocal search for the defect's structures."]}}